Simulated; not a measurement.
{"formula": "BaAu4As2", "space_group": "C2/m", "property": "band gap", "method": {"name": "HSE06, without phonons or spin–orbit coupling, but for the values that name the coupling", "program": "dft", "known_error": "In our tests HSE06 closed several narrow gaps, of up to 0.3 eV, and an optical one of 0.75 eV. A zero can also be false where the real crystal has a lower symmetry."}, "values": {"band_gap_eV": 0.0, "band_gap_with_spin_orbit_eV": 0.0}, "structure": {"cell": {"a": 8.921, "b": 6.656, "c": 6.311, "beta": 116.57}, "sites": [["Ba", "2a", 0, 0, 0], ["Au", "4h", 0, 0.2084, 0.5], ["Au", "4i", 0.2918, 0, 0.7329], ["As", "4i", 0.4169, 0, 0.2061]], "relaxed_in": "r²SCAN+rVV10", "starting_structure": "a calculated one from the Alexandria database"}, "ground_state": {"method": "r²SCAN+rVV10", "program": "dft", "energy_above_hull_meV_per_atom": 130, "band_gap_eV": 0.0, "band_gap_with_spin_orbit_eV": 0.0, "magnetic_order": "none"}, "notes_on_the_results": {"notes": ["When HSE06 is made self-consistent with spin–orbit coupling, there is still no gap."]}, "run_times": {"this_property": ["HSE06 single point with band energies (7 atoms, 105 k-points, bands at 12 k-points): 21 s on 16 vCPUs (AMD EPYC).", "r²SCAN+SOC single point with band energies (7 atoms, 175 k-points, with a search for the band edges over many further k-points): 15 s on 16 vCPUs (AMD EPYC).", "HSE06+SOC single point with band energies (7 atoms, 105 k-points, bands at 4 k-points): 93 s on 32 vCPUs (AMD EPYC).", "r²SCAN single point (7 atoms, 60 k-points): 10 s on 4 vCPUs (Intel Xeon).", "r²SCAN single point (7 atoms, 540 k-points): 12 s on 16 vCPUs (AMD EPYC).", "r²SCAN single point with band energies (7 atoms, 294 k-points, bands at 375 k-points): 12 s on 16 vCPUs (AMD EPYC).", "Together these used 66 vCPU-minutes."]}}